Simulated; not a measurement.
{"property": "core-level binding energies and their shifts (XPS)", "surface": "TiN(111), with a full layer of NH in the places of the next N", "species": "F2 (fluorine), after a reaction on the surface. It is split into 2 × F (bonded to the surface's Ti). Within the adsorbate 1 F–F bond opened. Within the slab 3 Ti–N bonds opened.", "structure_from": "r²SCAN+rVV10 in our DFT code relaxed it, after a search with a learned potential. That search was for the whole adsorbate and met this product on the way, so other products may lie lower, and the barrier to it wasn't calculated. In that functional it lies at -7.26 eV from the clean slab and the free adsorbate.", "series": ["Core levels of the products of the adsorption of the halogens on TiN(111), with a full layer of NH in the places of the next N, changing the halogen", "Core levels of the products of the adsorption of fluorinating gases on TiN(111), with a full layer of NH in the places of the next N, changing the gas", "Core levels of the products of the adsorption of F2 on NHx-ended nitrides, changing the nitride", "Core levels of the products of the adsorption of F2 on TiN(111), changing how the surface is ended"], "slab": "The slab was cut from the bulk crystal, with 7 atomic layers, of which 4 are Ti. The lowest 3 are held at the bulk's places. A held layer of O covers its back. Here its cell has 48 Ti, 48 N, 12 H, 12 O and 2 F in all, on 0.93 nm², which makes 1.08 of the added species per nm². The full, ordered layer is an idealised ending.", "definition": "A binding energy is the energy that takes one electron out of that atom's core shell, with the other electrons relaxed and the nuclei held, as in the main line of an X-ray photoelectron spectrum (XPS). It counts from the Fermi level. For a shift from a gas, the clean face's work function is added. A shift is this line less the other, so that a positive one is a higher binding energy. Its initial-state part is the change in the depth of the shell's Kohn–Sham level without a hole, and its final-state part is the rest, which is negative where the hole is better screened. Satellites, multiplets and vibrations are left out.", "method": "Plane-wave PAW DFT in VASP 6.6.1, in r²SCAN, RPBE and PBEsol, all on that one structure, with a cutoff of 450 eV, real-space projectors, Gaussian smearing of 0.15 eV, a shifted 3×3 mesh, and the Coulomb kernel cut off across the vacuum. The PAW files are Ti_sv, N_GW, H, O and F. Each energy is the difference of two self-consistent total energies, with and without the hole (ΔSCF). The hole is spherical and has no spin, and the rest of the core is frozen. The runs have no spin. The electron goes to the Fermi level. Our own classical correction, for a charge and its mirror image with the calculated dipole, takes out the repulsion of the hole's periodic images. Charges are Bader's, from critic2, and count the hole's own. They're only a rough guide to a shift, since a hole makes its atom's basin swell, and the border between two atoms of one element moves easily. So a species' gain of Bader electrons overstates what the hole draws from the slab, most of all where its atom is bonded to the surface. A bond here is a distance within about 0.4 Å of the sum of two covalent radii.", "scale": "The calculation gives only differences, so each functional is made to match one measured line of each element, which no shift depends on: F 1s at 694.31 eV in HF gas (as given by Beach, 1985); Ti 2p3/2 at 453.8 eV from the Fermi level in titanium (as given by the X-Ray Data Booklet); N 1s at 405.52 eV in NH3 gas (as given by Jana and Herbert, 2023).", "known_errors": "Our lab check was on faces of metals, clean and with atoms or small molecules. r²SCAN missed 19 measured shifts of the substrate's own top atoms by 0.07 eV on average, or 20% of their mean size (RPBE by 0.06 eV and PBEsol by 0.06 eV), and by 0.1 at most, and had the right sign in 15 of the 15 of 0.2 eV or more. It missed 34 binding energies by 0.20 eV on average, or 0.05% (RPBE by 0.26 eV and PBEsol by 0.27 eV), and by 0.7 at most. In a change of those from one species or surface to another it missed by 0.29 eV, or 23% of the changes' mean size. That met our own marks. It had no case like this one, with such a species on this sort of substrate, so these values' errors may be larger. The scale of Ti is set in a metallic crystal, and carries over to other materials less well. On such scales r²SCAN's binding energies of gases were off from measurements by -0.1 to +0.1 eV for Sn, -1.2 to -0.3 eV for Ti, -1.1 to -0.3 eV for Cr, +0.3 to +0.4 eV for Fe and +0.2 to +0.9 eV for Co (at most 0.3%), and no other element was tested. A distance between such a line and another element's has that error too, and shifts between like compounds should be surer. On the molecules by which we chose the PAW files, r²SCAN's shifts differed on average from those of all-electron PySCF, whose whole core relaxes, by 0.03 eV for F (3%; 8 molecules; 0.01 eV in the final-state part alone), 0.09 eV for Ti (3%; 3 molecules; 0.10 eV in the final-state part alone) and 0.04 eV for N (1%; 8 molecules; 0.02 eV in the final-state part alone). In tests on Al, Cu or Ru, a line moved by 0.02 eV on average and 0.07 at most with the holes twice as far apart, at the same coverage (6 holes, in PBEsol); by 0.01 eV on average and 0.02 at most with a finer k-mesh (6 holes, in PBEsol); by 0.04 eV on average and 0.14 at most with a cutoff of 600 eV and exact projectors (6 holes, in r²SCAN). At the top of a tall species the holes' distance moved one by 0.11 eV. No thicker slab of a metal was tested. No shift of a surface species from a free molecule was checked against measurements, and such a one also has the error of the face's vacuum level. The lines are for this coverage, and include the field of the species in the other cells. In three PBEsol tests outside metals, a quarter of the coverage moved a line by 0.14 to 0.37 eV, or 14 to 27% of the species' change to the vacuum level. A line also depends on its structure: bonds 0.02 Å shorter moved one molecule's Hf 4f by 0.22 eV.", "substrate": {"about": "Its own lines are of a hole in a supercell of 128 atoms of the bulk crystal, at the slab's calculated lattice. The scales' crystals have lattices of their own, so even a pure metal's line can differ a little from the one that sets its scale.", "binding_energy_eV": {"Ti 2p3/2": {"r²SCAN": 454.73, "RPBE": 454.75, "PBEsol": 454.76}, "N 1s": {"r²SCAN": 397.22, "RPBE": 397.22, "PBEsol": 397.43}}, "clean_face's_work_function_eV": {"r²SCAN": 2.43, "RPBE": 2.39, "PBEsol": 2.54}, "work_function_with_the_species_in_r²SCAN_eV": 4.08}, "lines": [{"line": "F 1s", "atom": "F1", "which_is": "F, bonded to Ti of the surface", "atoms_like_it_with_itself": 2, "bond_lengths_ang": {"surface Ti": [1.85]}, "hydrogen_bonds": ["accepted from N, 2.20 Å from the H"], "height_over_the_clean_face's_outermost_heavy_atom_ang": 2.2, "binding_energy_eV": {"r²SCAN": 683.89, "RPBE": 683.76, "PBEsol": 683.85}, "shifts": [{"from": "free F2's F bonded to F", "eV": {"r²SCAN": -10.42, "RPBE": -10.53, "PBEsol": -10.45}, "initial-state_part_in_r²SCAN_eV": -6.51, "final-state_part_in_r²SCAN_eV": -3.91}], "in_r²SCAN": {"bader_charge_without_and_with_the_hole_e": [-0.7, 0.0], "species'_gain_of_bader_electrons_with_the_hole": 0.32, "range_of_the_like_atoms'_initial-state_shifts_from_this_one_eV": [0.0, 0.17], "correction_for_the_hole's_images_already_included_eV": -0.1}}, {"line": "Ti 2p3/2", "atom": "Ti2", "which_is": "surface Ti bonded to 3 N, and to 2 F of the species", "atoms_like_it_with_itself": 1, "bond_lengths_ang": {"N": [1.91, 2.02, 2.09], "species F": [1.83, 1.85]}, "height_over_the_clean_face's_outermost_heavy_atom_ang": 1.0, "binding_energy_eV": {"r²SCAN": 456.29, "RPBE": 456.12, "PBEsol": 456.06}, "shifts": [{"from": "the substrate's own line", "eV": {"r²SCAN": 1.56, "RPBE": 1.37, "PBEsol": 1.3}, "initial-state_part_in_r²SCAN_eV": 0.9, "final-state_part_in_r²SCAN_eV": 0.66}], "in_r²SCAN": {"bader_charge_without_and_with_the_hole_e": [2.24, 1.91], "correction_for_the_hole's_images_already_included_eV": 0.0}}], "agreement_of_the_functionals": {"shifts_whose_sign_they_agree_on": 2, "shifts_whose_sign_they_disagree_on": 0, "their_mean_span": "0.18 eV, or 3% of the shifts' mean size"}, "clean_face's_top_atoms'_binding_energies_in_r²SCAN_eV": ["Ti bonded to 6 N, 1.1 Å deep: 454.92", "Ti bonded to 6 N, 3.5 Å deep: 454.71"], "structure": {"about": "In Å, with z along the outward normal. The atoms with lines are numbered, and the rest of the species and the slab's nearest atoms follow.", "cell_ang": [[10.347, 0.0, 0.0], [-5.174, 8.961, 0.0], [0.0, 0.0, 22.0]], "atoms": ["F1 0.00 0.00 0.00", "Ti2 -0.42 -1.32 -1.24", "F -0.47 -2.46 0.19", "N 1.30 -1.40 -2.07", "N -1.51 0.14 -2.10", "N -1.48 -2.87 -2.15", "H -1.72 -3.41 -1.31", "H 1.05 1.47 -1.25", "H -1.75 0.73 -1.30", "H 1.95 -1.37 -1.28", "H 1.10 -4.32 -1.24", "N 1.14 1.60 -2.25", "Ti 1.97 0.11 -3.36", "N 1.14 -4.38 -2.25", "Ti -0.57 1.53 -3.34", "Ti 1.97 -2.88 -3.36"]}, "run_times": ["the ground state of a slab in VASP, in PBEsol and then RPBE and then r²SCAN (122 atoms): 2,487 s on 16 vCPUs (Intel Xeon).", "a core hole of a slab in VASP, in PBEsol and then RPBE and then r²SCAN, 2 runs (122 atoms): 3,568 to 3,734 s each on 16 vCPUs (AMD EPYC, Intel Xeon)."]}